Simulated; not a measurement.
{"formula": "C22H18Br4O4", "space_group": "C2/m", "property": "orbital make-up of the electronic states", "method": {"name": "r²SCAN+rVV10, with Löwdin's projections of the states", "program": "our DFT code", "known_error": "In our tests on 61 crystals, our DFT code and VASP agreed within 0.05 eV on a centre and 1 point on a share nine times in ten, but another choice of orbitals often changes a share by 10 to 60% of itself, and typically moves a centre by 0.1 eV, or by 0.3 for an early metal's d and 0.7 for a metal's p."}, "notes": ["Our DFT code projects the states on free atoms' orbitals, made orthogonal by Löwdin's method, and our own script averages over energy, so counts and shares are approximate.", "A shell's centre is the mean energy of the middle 80% of its filled states, over all its element's atoms, and its marks are the means around their 10% and 90% points. Its count includes its share of the bonds, so a formally empty shell has one too.", "What a shell has below the lowest energy that is counted, as in the 2s bands of N, O and F, is left out, so its count can be short.", "Energies are from the valence-band top, and states are counted down to −12 eV. A shell may have gaps between its marks, so its centre is a mean and needn't be a level. Weight in a distant band can pull a mark far out, and the centre too.", "The shares of the highest filled and the lowest empty state are means over any states that are degenerate with them. Those within 0.3 eV can differ, since a flatter band nearby can outweigh that state.", "The rest of the states lies in shells that aren't named, such as most elements' outer s, or in no orbital, as between the atoms.", "These states are calculated without spin–orbit coupling, which would split Br 4p."], "caution": "The crystal's structure or ground state is in some doubt; see the notes after the results.", "structure": {"cell": {"a": 19.473, "b": 6.254, "c": 9.008, "beta": 108.95}, "sites": [["C", "4i", 0.0254, 0, 0.3689], ["C", "4i", 0.0472, 0, 0.6569], ["C", "4i", 0.0784, 0, 0.5286], ["C", "4i", 0.2845, 0, 0.1387], ["C", "4i", 0.3104, 0, 0.4295], ["C", "4i", 0.3277, 0, 0.719], ["C", "4i", 0.3372, 0, 0.3018], ["C", "4i", 0.3576, 0, 0.5855], ["C", "4i", 0.4111, 0, 0.3317], ["C", "4i", 0.4315, 0, 0.6095], ["C", "4i", 0.461, 0, 0.4856], ["H", "4i", 0.2177, 0, 0.4764], ["H", "4i", 0.3126, 0, 0.0519], ["H", "4i", 0.3718, 0, 0.8308], ["H", "4i", 0.4304, 0, 0.2317], ["H", "4i", 0.4671, 0, 0.7301], ["H", "8j", 0.2059, 0.3588, 0.2849], ["H", "8j", 0.2507, 0.3594, 0.8809], ["O", "4i", 0.1445, 0, 0.5552], ["O", "4i", 0.2381, 0, 0.3903], ["Br", "4i", 0.0639, 0, 0.2037], ["Br", "4i", 0.1161, 0, 0.8592]], "relaxed_in": "r²SCAN+rVV10", "starting_structure": "a measured one from the Crystallography Open Database"}, "values": {"filled_shells": {"C 2p": {"electrons_per_atom": 2.7, "centre_eV": -5.48, "lower_mark_eV": -9.6, "upper_mark_eV": -1.8}, "H 1s": {"electrons_per_atom": 0.6, "centre_eV": -5.69, "lower_mark_eV": -9.7, "upper_mark_eV": -3.5}, "O 2p": {"electrons_per_atom": 4.5, "centre_eV": -4.94, "lower_mark_eV": -9.2, "upper_mark_eV": -1.8}, "Br 4p": {"electrons_per_atom": 4.9, "centre_eV": -3.33, "lower_mark_eV": -6.5, "upper_mark_eV": -1.6}}, "shares_within_0.3_eV_of_the_valence_band_top_percent": {"C 2p": 72, "O 2p": 22, "Br 4p": 3, "H 1s": 2, "the rest": 1}, "shares_within_0.3_eV_of_the_conduction_band_bottom_percent": {"C 2p": 58, "O 2p": 33, "Br 4p": 7, "the rest": 2}, "shares_of_the_highest_filled_state_percent": {"C 2p": 78, "O 2p": 18, "H 1s": 2, "the rest": 1}, "shares_of_the_lowest_empty_state_percent": {"C 2p": 54, "O 2p": 36, "Br 4p": 8, "the rest": 2}}, "ground_state": {"method": "r²SCAN+rVV10", "program": "our DFT code", "energy_above_hull_meV_per_atom": 230, "magnetic_order": "none"}, "notes_on_the_results": {"notes": ["The remaining notes are on the crystal's structure and ground state.", "In r²SCAN+rVV10, a gap as narrow as this crystal's is often half the real one, or less."]}, "run_times": {"this_property": ["Our DFT code, r²SCAN+rVV10 single point with density of states (48 atoms, 100 k-points, 700-point k-mesh for the density of states): 2.1 min on 16 vCPUs (AMD EPYC)."]}}